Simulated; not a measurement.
{"formula": "Y2Co14Ga3", "space_group": "R3m", "property": "Bader charges", "method": {"name": "r²SCAN, with Bader's analysis of the density", "program": "our DFT code", "known_error": "In our tests on over 100 crystals, our DFT code's and VASP's mean charges of an element differed by 0.01 e in the median, and by about 0.3 e at most, in perchlorates, where our DFT code's match a calculation with all the electrons."}, "notes": ["Sites are numbered by element in the order of the structure's list, and are given only where an element's atoms differ by 0.05 e or more.", "A Bader charge is not an oxidation state: in a salt it's usually smaller, and in an alloy it also counts how the atoms share the space.", "Our own script averages the atoms' charges, and gives any maximum of the density on a bond between two like atoms of a non-metal or metalloid to those atoms.", "Electrons between the atoms, as in an electride, count as an atom's unless the density has a maximum there.", "The remaining notes are on the crystal's structure and ground state.", "r²SCAN puts the magnetic metals Cr, Fe and Co too low in energy beside many of their compounds, so one that has been made can seem unstable, most of all where that element is among its competing phases.", "r²SCAN can give a metal moments that are too large, or that the real one lacks, and can choose the wrong order."], "values": {"mean_charges_e": {"Y": 1.69, "Co": -0.21, "Ga": -0.17}, "charges_of_unlike_sites_e": {"Co1": 0.0, "Co2": -0.04, "Co3": -0.26, "Co4": -0.3, "Co5": -0.2}, "mean_basin_volumes_Å3": {"Y": 14.4, "Co": 12.6, "Ga": 14.8}}, "structure": {"cell": {"a": 8.403, "c": 12.24}, "sites": [["Y", "3a", 0, 0, 0], ["Y", "3a", 0, 0, 0.3238], ["Co", "3a", 0, 0, 0.5632], ["Co", "3a", 0, 0, 0.7523], ["Co", "9b", 0.1647, 0.8353, 0.4921], ["Co", "9b", 0.173, 0.827, 0.1491], ["Co", "18c", 0.048, 0.3787, 0.3263], ["Ga", "9b", 0.1692, 0.8308, 0.84]], "relaxed_in": "r²SCAN", "starting_structure": "a guess, made by putting other elements into another crystal's structure, and relaxing or resizing it with learned potentials"}, "ground_state": {"method": "r²SCAN", "program": "our DFT code", "energy_above_hull_meV_per_atom": 40, "magnetic_order": "ferromagnetic"}, "run_times": {"this_property": ["Our DFT code, r²SCAN single point with Bader charges (19 atoms, 400 k-points, spin-polarised): 7.0 min on 16 vCPUs (Intel Xeon)."]}}